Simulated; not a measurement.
{"formula": "Pb2B2O5", "space_group": "P1", "property": "orbital make-up of the electronic states", "method": {"name": "r²SCAN, with Löwdin's projections of the states", "program": "our DFT code", "known_error": "In our tests on 61 crystals, our DFT code and VASP agreed within 0.05 eV on a centre and 1 point on a share nine times in ten, but another choice of orbitals often changes a share by 10 to 60% of itself, and typically moves a centre by 0.1 eV, or by 0.3 for an early metal's d and 0.7 for a metal's p."}, "notes": ["Our DFT code projects the states on free atoms' orbitals, made orthogonal by Löwdin's method, and our own script averages over energy, so counts and shares are approximate.", "A shell's centre is the mean energy of the middle 80% of its filled states, over all its element's atoms, and its marks are the means around their 10% and 90% points. Its count includes its share of the bonds, so a formally empty shell has one too.", "What a shell has below the lowest energy that is counted, as in the 2s bands of N, O and F, is left out, so its count can be short.", "Energies are from the valence-band top, and states are counted down to −12 eV, or −17 for Pb 6s. A shell may have gaps between its marks, so its centre is a mean and needn't be a level. Weight in a distant band can pull a mark far out, and the centre too.", "The shares of the highest filled and the lowest empty state are means over any states that are degenerate with them. Those within 0.3 eV can differ, since a flatter band nearby can outweigh that state.", "The rest of the states lies in shells that aren't named, such as most elements' outer s, or in no orbital, as between the atoms.", "These states are calculated without spin–orbit coupling, which would split Pb 6p.", "The remaining notes are on the crystal's structure and ground state.", "The gap in r²SCAN is typically 20 to 30% too narrow, by our tests.", "With spin–orbit coupling a gap in r²SCAN is usually too narrow, so it needn't be nearer the real one than the gap without."], "values": {"filled_shells": {"Pb 6s": {"electrons_per_atom": 1.8, "centre_eV": -5.56, "lower_mark_eV": -7.9, "upper_mark_eV": -0.7}, "Pb 6p": {"electrons_per_atom": 1.0, "centre_eV": -2.75, "lower_mark_eV": -5.8, "upper_mark_eV": -0.7}, "B 2p": {"electrons_per_atom": 1.1, "centre_eV": -5.59, "lower_mark_eV": -8.1, "upper_mark_eV": -2.9}, "O 2p": {"electrons_per_atom": 4.9, "centre_eV": -3.25, "lower_mark_eV": -7.4, "upper_mark_eV": -0.8}}, "shares_within_0.3_eV_of_the_valence_band_top_percent": {"O 2p": 70, "Pb 6s": 18, "Pb 6p": 9, "B 2p": 1, "the rest": 2}, "shares_within_0.3_eV_of_the_conduction_band_bottom_percent": {"Pb 6p": 72, "O 2p": 12, "Pb 6s": 3, "B 2p": 1, "the rest": 12}, "shares_of_the_highest_filled_state_percent": {"O 2p": 67, "Pb 6s": 20, "Pb 6p": 10, "B 2p": 1, "the rest": 2}, "shares_of_the_lowest_empty_state_percent": {"Pb 6p": 73, "O 2p": 11, "Pb 6s": 3, "B 2p": 2, "the rest": 12}}, "structure": {"cell": {"a": 6.999, "b": 7.243, "c": 7.843, "alpha": 76.39, "beta": 76.63, "gamma": 73.66}, "sites": [["Pb", "1a", 0, 0, 0], ["Pb", "1a", 0.0168, 0.0841, 0.4871], ["Pb", "1a", 0.1926, 0.5564, 0.328], ["Pb", "1a", 0.566, 0.9541, 0.8559], ["Pb", "1a", 0.6642, 0.4707, 0.6621], ["Pb", "1a", 0.7514, 0.4872, 0.1711], ["B", "1a", 0.0431, 0.6396, 0.7983], ["B", "1a", 0.1895, 0.3099, 0.6991], ["B", "1a", 0.2023, 0.3453, 0.0069], ["B", "1a", 0.4906, 0.8596, 0.3942], ["B", "1a", 0.5234, 0.1634, 0.1583], ["B", "1a", 0.53, 0.1572, 0.4825], ["O", "1a", 0.0334, 0.2586, 0.0983], ["O", "1a", 0.0455, 0.1889, 0.7305], ["O", "1a", 0.0782, 0.5215, 0.6735], ["O", "1a", 0.117, 0.562, 0.9557], ["O", "1a", 0.305, 0.266, 0.8427], ["O", "1a", 0.3255, 0.2877, 0.5236], ["O", "1a", 0.3445, 0.3235, 0.1262], ["O", "1a", 0.4699, 0.9702, 0.2272], ["O", "1a", 0.4866, 0.6675, 0.4335], ["O", "1a", 0.5153, 0.9504, 0.5223], ["O", "1a", 0.614, 0.2102, 0.2933], ["O", "1a", 0.6627, 0.1712, 0.5965], ["O", "1a", 0.6709, 0.1463, 0.9938], ["O", "1a", 0.9023, 0.4318, 0.407], ["O", "1a", 0.9314, 0.8271, 0.7695]], "relaxed_in": "r²SCAN", "starting_structure": "a calculated one from the Materials Project"}, "ground_state": {"method": "r²SCAN", "program": "our DFT code", "energy_above_hull_meV_per_atom": 0, "magnetic_order": "none"}, "run_times": {"this_property": ["Our DFT code, r²SCAN single point with density of states (27 atoms, 4×4×4 k-mesh, 576-point k-mesh for the density of states): 2.6 min on 16 vCPUs (AMD EPYC)."]}}